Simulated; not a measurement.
{"formula": "Mg7In4", "space_group": "P-6m2", "property": "orbital make-up of the electronic states", "method": {"name": "r²SCAN, with Löwdin's projections of the states", "program": "our DFT code", "known_error": "In our tests on 61 crystals, our DFT code and VASP agreed within 0.05 eV on a centre and 1 point on a share nine times in ten, but another choice of orbitals often changes a share by 10 to 60% of itself, and typically moves a centre by 0.1 eV, or by 0.3 for an early metal's d and 0.7 for a metal's p."}, "notes": ["Our DFT code projects the states on free atoms' orbitals, made orthogonal by Löwdin's method, and our own script averages over energy, so counts and shares are approximate.", "A shell's centre is the mean energy of the middle 80% of its filled states, over all its element's atoms, and its marks are the means around their 10% and 90% points. Its count includes its share of the bonds, so a formally empty shell has one too.", "Energies are from the Fermi level, and states are counted down to −17 eV. A shell may have gaps between its marks, so its centre is a mean and needn't be a level. Weight in a distant band can pull a mark far out, and the centre too.", "Densities of states are of both spins, and are converged to about 5%, except beside narrow peaks and in dips. Those at the Fermi level are averaged over about 0.1 eV, so beside a steep edge they take in its tail.", "The rest of the states lies in shells that aren't named, such as most elements' outer s, or in no orbital, as between the atoms. Most metals' empty p shells aren't projected on, so their neighbours' counts and shares take in part of that weight.", "These states are calculated without spin–orbit coupling, which would split In 5p."], "values": {"filled_shells": {"In 5s": {"electrons_per_atom": 1.6, "centre_eV": -5.74, "lower_mark_eV": -7.9, "upper_mark_eV": -2.0}, "In 5p": {"electrons_per_atom": 3.4, "centre_eV": -2.46, "lower_mark_eV": -5.5, "upper_mark_eV": -0.6}}, "states_at_the_fermi_level_per_eV_per_atom": 0.26, "mean_states_per_eV_per_atom_in_ranges_from_the_fermi_level": {"−1.5 to 0 eV": 0.36, "−0.3 to 0 eV": 0.27, "0 to 0.3 eV": 0.27, "0 to 1.5 eV": 0.36}, "shares_at_the_fermi_level_percent": {"In 5p": 60, "In 5s": 8, "the rest": 32}, "states_at_the_fermi_level_per_eV_per_atom_of_its_element": {"In 5s": 0.059, "In 5p": 0.44}}, "structure": {"cell": {"a": 9.409, "c": 3.357}, "sites": [["Mg", "1a", 0, 0, 0], ["Mg", "3j", 0.5247, 0.4753, 0], ["Mg", "3k", 0.1846, 0.8154, 0.5], ["In", "1c", "1/3", "2/3", 0], ["In", "3k", 0.8317, 0.1683, 0.5]], "relaxed_in": "r²SCAN", "starting_structure": "a calculated one from the Alexandria database"}, "ground_state": {"method": "r²SCAN", "program": "our DFT code", "energy_above_hull_meV_per_atom": 11, "magnetic_order": "none"}, "notes_on_the_results": {"notes": ["Within 1.5 eV of the Fermi level the density of states, per eV and atom and averaged over about 0.1 eV, is highest (0.46) at the upper end of that range. Within 1.5 eV of the Fermi level it is lowest (0.26) at +0.05 eV."]}, "run_times": {"this_property": ["Our DFT code, r²SCAN single point with density of states (11 atoms, 275 k-points, 1,280-point k-mesh for the density of states): 29 s on 16 vCPUs (AMD EPYC)."]}}